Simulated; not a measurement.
{"material": "amorphous Sb₅₇Te₂₈Se₁₅", "nominal_atomic_percent": {"Sb": 57.0, "Se": 15.0, "Te": 28.0}, "how_its_cells_were_made": "A learned potential (a NEP) cooled 6 melts of about 100 atoms (starting temperature 1200 K) at 0.7 to 6.3 K/ps, under 0.3 GPa, and another, PET-MAD, annealed them. VASP, in r²SCAN+rVV10 without spin, then relaxed each glass's atoms and volume at 0 K. The melts were cooled under a load, which was chosen to bring six trial glasses near their measured densities. So fast a quench leaves more disorder than a real glass has, and the composition may really crystallise or unmix.", "cell": "Number 4 of 6. One cell's values scatter about the glass's.", "atoms_in_the_cell": {"Sb": 58, "Se": 15, "Te": 28}, "structure": {"method": "A learned potential's quench, last relaxed in r²SCAN+rVV10 by our DFT code.", "cubic_cell_side_angstrom": 14.869, "positions_angstrom": {"Sb": [[1.6, 4.22, 13.11], [4.5, 6.05, 13.47], [5.59, 2.99, 9.83], [14.69, 8.45, 8.32], [13.23, 13.31, 4.37], [10.87, 1.63, 12.02], [11.87, 8.26, 9.02], [11.15, 3.25, 0.85], [3.24, 14.07, 13.39], [9.38, 11.34, 4.35], [6.99, 8.67, 5.8], [10.7, 9.06, 13.72], [8.31, 6.87, 9.03], [6.27, 8.26, 14.37], [0.14, 0.06, 0.92], [12.18, 0.53, 7.97], [3.67, 14.32, 2.93], [11.71, 11.49, 2.66], [0.55, 5.64, 10.77], [5.28, 2.14, 6.1], [2.71, 9.99, 4.05], [12.61, 5.32, 12.54], [8.39, 4.93, 13.09], [1.52, 6.45, 3.95], [9.65, 6.71, 6.41], [5.73, 6.9, 7.77], [12.84, 12.06, 12.48], [9.66, 0.9, 5.06], [13.41, 2.93, 5.07], [14.76, 0.79, 11.53], [3.59, 7.64, 2.16], [14.73, 10.4, 10.52], [7.63, 9.52, 10.05], [0.96, 8.57, 14.43], [10.32, 13.61, 1.25], [5.37, 10.85, 4.6], [14.15, 5.62, 6.39], [6.86, 0.98, 11.49], [6.24, 5.47, 11.16], [0.65, 4.21, 1.87], [5.35, 12.43, 7.04], [5.73, 6.24, 3.55], [8.23, 2.89, 8.51], [5.63, 12.51, 1.69], [0.83, 14.03, 9.11], [12.4, 7.21, 4.6], [2.85, 1.04, 0.71], [2.25, 12.01, 10.55], [3.25, 10.68, 8.13], [7.89, 9.79, 2.43], [13.83, 10.64, 6.54], [7.75, 5.91, 1.4], [3.07, 0.99, 8.91], [1.39, 3.22, 7.84], [4.84, 10.29, 12.72], [7.04, 12.21, 12.53], [4.18, 3.96, 2.67], [11.83, 5.51, 8.1]], "Se": [[5.16, 8.82, 9.71], [11.32, 9.08, 6.26], [0.58, 13.59, 13.49], [8.27, 7.83, 12.69], [10.85, 13.75, 6.32], [10.94, 2.59, 6.83], [2.59, 5.16, 9.25], [14.36, 0.77, 6.6], [11.04, 5.66, 14.6], [12.42, 7.77, 11.78], [11.91, 14.04, 14.04], [2.25, 1.83, 11.78], [10.62, 10.85, 11.8], [9.26, 0.41, 10.41], [14.8, 6.24, 14.49]], "Te": [[1.48, 12.1, 6.3], [7.89, 10.82, 7.52], [0.98, 2.08, 3.71], [5.68, 13.58, 10.28], [12.84, 12.07, 8.78], [10.29, 4.33, 10.93], [9.13, 3.81, 2.79], [7.87, 13.63, 3.64], [5.57, 3.81, 14.85], [13.98, 3.06, 9.71], [13.43, 10.37, 14.69], [14.29, 2.73, 14.18], [8.84, 11.11, 0.08], [0.75, 12.73, 2.64], [6.26, 14.28, 14.39], [2.55, 8.15, 6.14], [3.4, 4.51, 5.59], [8.95, 2.03, 14.04], [1.85, 8.28, 11.76], [7.49, 4.54, 6.26], [14.46, 8.6, 3.23], [7.53, 0.46, 7.14], [5.78, 1.62, 3.28], [9.8, 7.78, 2.28], [3.36, 11.49, 14.86], [12.91, 4.78, 2.72], [12.02, 0.68, 2.96], [3.37, 14.84, 6.23]]}}, "density": {"method": "The volume that VASP's r²SCAN+rVV10 gave after the learned potential's quench.", "known_error": "It was about 4% under the measured density in 32 chalcogenide glasses and films.", "g_per_cm3": 5.97}, "thermal_conductivity": {"method": "Calculated by the harmonic theory of Allen and Feldman, in r²SCAN+rVV10 without spin, by our plane-wave PAW DFT code. That relaxed the cell's atoms again at its volume, to 0.003 eV/Å, and found its force constants by perturbation theory, at 300 eV and Γ. They were interpolated to 4×4×4 wavevectors. The long-ranged forces of the Born charges are left out in this cell, where the filled and empty levels at that k-point, which may be a defect's, lie within 0.5 eV, and the levels there are smeared by 0.05 eV. A mode's diffusivity sums its couplings to the others by the heat flux, and we gave that sum's delta function a Gaussian's standard deviation of 0.29 meV, which is four spacings of the lower half of the modes. The modes have Bose–Einstein statistics, and the structure is frozen at every temperature. Anharmonicity, the long free paths of sound waves, any electrons' heat and a film's interfaces are left out.", "known_error": "It usually reads low, and it failed its check on changes. For about 35 chalcogenide glasses and films at room temperature, it gave a median of about 0.75 of the measured value, and 0.6 to 1.15 for eight in ten. Most bulk selenides read about 0.7, as did Ge₂Sb₂Te₅, the best-measured film, while one laboratory's films and two Te-rich glasses mostly read high. It followed the changes among bulk Ge–Ga–Se glasses, but among like tellurides it did worse than assuming none. Other temperatures are unchecked, and many such glasses soften or crystallise below 600 K.", "at_300_k_w_per_m_k": 0.182, "along_x_y_and_z_at_300_k_w_per_m_k": [0.172, 0.191, 0.183], "by_temperature_w_per_m_k": {"100 K": 0.169, "150 K": 0.176, "200 K": 0.179, "250 K": 0.181, "300 K": 0.182, "400 K": 0.182, "500 K": 0.183, "600 K": 0.183}}, "notes_on_the_results": {"remarks": ["4 of the 6 melts showed Bragg peaks at first, and ended amorphous only when cooled again, faster."]}, "run_times": ["r²SCAN+rVV10 relaxation, perturbation theory and Allen–Feldman sums in our DFT code (101 atoms): 3,354 s on 16 vCPUs (AMD EPYC)."]}